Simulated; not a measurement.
{"formula": "Ti2Ir3Sn2", "space_group": "R3m", "property": "Mössbauer parameters", "of": {"nucleus": "193Ir"}, "method": {"name": "r²SCAN", "program": "dft", "known_error": "These runs use the DFT code's usual PAW data, as the ground state did."}, "notes": ["The hyperfine field rests on the calculated magnetic order, leaves out its orbital and dipolar parts, which can be as large, and isn't given as a value. It has hardly been tested at this nucleus, and may be several times off.", "Spin–orbit coupling is left out, which can move the gradients at and beside Ir and Sn. In our tests it moved some heavy elements' by next to nothing, and Bi's in Bi₂Se₃ by over half.", "The gradients are those of the magnetic state, whose order, uneven filling of the orbitals or slight distortion can give a site a gradient or an asymmetry that the structure's symmetry forbids.", "The remaining notes are on the crystal's structure and ground state.", "The magnetic orders were compared without spin–orbit coupling, which is strong on Ir, and can change which is lowest."], "caution": "The crystal's structure or ground state is in some doubt; see the notes after the results.", "values": {"sites": {"Ir1": {"isomer_shift_mm_per_s": 0.46, "quadrupole_splitting_mm_per_s": 0.49, "Vzz_1e21_V_per_m2": 3.18, "asymmetry": 0, "Vzz_axis": "along c (along its bonds to Sn and Ti)", "contact_hyperfine_field_T": null}, "Ir2": {"isomer_shift_mm_per_s": 0.25, "quadrupole_splitting_mm_per_s": -0.32, "Vzz_1e21_V_per_m2": -2.05, "asymmetry": 0, "Vzz_axis": "along c (along its bonds to Sn and Ti)", "contact_hyperfine_field_T": null}, "Ir3": {"isomer_shift_mm_per_s": -0.88, "quadrupole_splitting_mm_per_s": -0.03, "Vzz_1e21_V_per_m2": -0.174, "asymmetry": 0, "Vzz_axis": "along c (along its bonds to Sn and Ti)", "contact_hyperfine_field_T": null}}, "mean_isomer_shift_mm_per_s": -0.06}, "structure": {"cell": {"a": 4.414, "c": 21.591}, "sites": [["Ti", "3a", 0, 0, 0], ["Ti", "3a", 0, 0, 0.4929], ["Ir", "3a", 0, 0, 0.1238], ["Ir", "3a", 0, 0, 0.6197], ["Ir", "3a", 0, 0, 0.8697], ["Sn", "3a", 0, 0, 0.2532], ["Sn", "3a", 0, 0, 0.742]], "relaxed_in": "r²SCAN", "starting_structure": "a guess, made by putting other elements into another crystal's structure, and relaxing or resizing it with learned potentials"}, "ground_state": {"method": "r²SCAN", "program": "dft", "energy_above_hull_meV_per_atom": 44, "magnetic_order": "ferromagnetic"}, "notes_on_the_results": {"notes": ["The parameters are for atoms at rest. Velocities are for the γ ray of 73 keV. The splitting has the sign of eQVzz, for the ground level's tabulated quadrupole moment Q of +751 mb (Stone, IAEA, INDC(NDS)-0833, 2021). A site's number counts its element's sites in the structure's order.", "At Ir1 the calculation gives a contact hyperfine field of +36.5 T, counted as positive along the crystal's net spin moment.", "At Ir2 the calculation gives a contact hyperfine field of +35.6 T, counted as positive along the crystal's net spin moment.", "At Ir3 the calculation gives a contact hyperfine field of −4.9 T, counted as positive along the crystal's net spin moment.", "By Löwdin's projections in the DFT code, Ir1's d orbitals hold 8.12 electrons, and dxy + dx²−y² − (dxz + dyz)/2 − dz² is +0.05, with z along the axis of Vzz; Ir2's d orbitals hold 8.16 electrons, and dxy + dx²−y² − (dxz + dyz)/2 − dz² is −0.01, with z along the axis of Vzz; Ir3's d orbitals hold 8.17 electrons, and dxy + dx²−y² − (dxz + dyz)/2 − dz² is −0.03, with z along the axis of Vzz. These counts move charge from anions to cations, so they compare only between sites with like neighbours, and to about 0.03 electron. A positive imbalance makes Vzz more positive, but uneven p orbitals, which aren't counted, often outweigh it.", "The isomer shift is against Ir metal, from the density at the nucleus by a straight line that is fitted to the measured shifts of 7 sites. So few sites make the known error itself unsure, and five of them are complex ions, which we calculated in salts of our own choice.", "The remaining notes are on the crystal's structure and ground state.", "DFT often gives a metal weak moments that the real one lacks, so this one's may not be real."]}, "run_times": {"this_property": ["r²SCAN single point with electric field gradients (7 atoms, 4,000 k-points, spin-polarised): 2.5 min on 16 vCPUs (Intel Xeon).", "r²SCAN single point with electric field gradients on a coarser k-mesh as a check (7 atoms, 1,728 k-points, spin-polarised): 5.3 min on 4 vCPUs (Intel Xeon).", "r²SCAN single point (7 atoms, 864 k-points, spin-polarised): 2.0 min on 4 vCPUs (AMD EPYC).", "Together these used 70 vCPU-minutes."]}}